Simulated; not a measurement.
{"material": "amorphous SiO₂/largely crystalline HfO₂ with an oxide layer of 75% P and 25% Y", "family": "dipole layers between amorphous silica and largely crystalline hafnia", "design": {"dopant": "P", "codopant": "Y", "share": 25}, "added_cations_1e14_per_cm2": {"P": 5.44, "Y": 1.81}, "method": "Learned potentials made this structure. NEP89 quenched the two films, and PET-MAD relaxed them, and then, with every mass set to 25 u, melted the middle of the stack at 5000 K, held it at 3200 K for 4.5 ps, cooled it to 1400 K in 9 ps and then to 100 K, and relaxed it. r²SCAN at 500 eV (PAW, Γ point, dipole correction) then relaxed it for up to 12 steps, towards 0.12 eV/Å. Atoms tagged 0 stayed where the potentials put them, and those tagged 2 moved as one body. The undoped stacks' and crystalline oxides' values were calculated beforehand in the DFT code, with the same PAW files. A threshold shift is the vacuum step of a blank, which is the same stack with a layer of HfO₂, less this stack's. Each film's order is measured by the strongest Bragg peak of its outermost 12 cations, which is 1 in a perfect crystal. With only that many atoms, even a glass has a sizeable peak by chance. They are mostly atoms that are held during the melt, so either film can be less ordered nearer the layer. A cell counts only if a chain of bonds to oxygen joins the silica to the hafnia. By our own rule, a bond is within 1.25 times the sum of two covalent radii, or 3.1 Å for Ag, Cd, Hg, Tl, Pb, Bi and Po. This test wasn't applied to the blank's cells, or to those of the check against measurements. In trials with P alone, no chain of bonds joined the silica to the hafnia in 3 of 16 cells. The shift of such a cell is that of two separate faces with the oxide between them, and not of a bonded gate stack.", "check_against_measurements": "This method missed its check: for six elements, differences between mean shifts were 0.32 V off, where 0.25 was allowed and predicting no change gives 0.44. That supports a large change's direction, and not its size. The other quantities are unchecked. No measured shift was compared for P. Measured with Y alone, in other stacks: −0.14 V for 0.1 nm of its oxide, and −0.22 V for 0.7 nm (Zheng et al., IEEE Transactions on Electron Devices, 2022).", "limits": "There is no silicon channel, gate metal or fixed charge, and the layer was put at the interface by hand. The potentials have no explicit long-range electrostatics. PET-MAD's energies favour large dipoles more than r²SCAN's do, so it probably exaggerates differences between layers. The slab's free faces can set its gap. The melt's height is fixed by an assumed volume for each oxide, which the added thickness mostly repeats.", "zero_of_the_shifts": "The blank only adds HfO₂ to HfO₂, which should shift nothing, yet its vacuum step lies 0.26 ± 0.05 V from that of the stack with no layer, for an unknown cause. So the zero of these shifts is unsure by about that much, and those from the blank were mostly more negative than the measured ones.", "threshold_shift_of_all_cells_V": {"mean": -0.42, "standard_error": 0.111, "cells": 114, "mean_from_the_stack_with_no_layer": -0.139}, "r2SCAN": {"vacuum_step_hafnia_less_silica_eV": -0.574, "slab_gap_eV": 4.26, "highest_filled_state_shares": {"O": 0.95, "Si": 0.0, "Hf": 0.05, "P": 0.0, "Y": 0.0}, "lowest_empty_state_shares": {"O": 0.39, "Si": 0.0, "Hf": 0.6, "P": 0.0, "Y": 0.0}, "threshold_shift_V": -0.843, "largest_force_left_eV_per_angstrom": 0.759, "dopants": {"P": {"effective_coordination_number": 3.92, "oxygen_bond_angstrom": 1.539, "share_of_its_oxygens_on_Si": 0.22, "share_of_its_oxygens_on_Hf": 0.52}, "Y": {"effective_coordination_number": 5.65, "oxygen_bond_angstrom": 2.3, "share_of_its_oxygens_on_Si": 0.08, "share_of_its_oxygens_on_Hf": 0.5}}, "strongest_Bragg_peak_of_the_outermost": {"Hf": 1.0, "Si": 0.59}, "fewest_bonds_to_cut_to_part_the_films": 4, "Si_O_Si_bridges": 44, "oxygens_on_one_Si": 8, "O_O_bonds": 0}, "structure_from_the_learned_potentials": {"cell_angstrom": [10.5, 10.5, 30.0], "elements": "O O O O O O Si O O O O O Si Si O O Si O O Si O O Si Si O O O Si O Si Si O O O O O Si O O O Si O O Si Si Si O Si Si Si Si Si O O Si Si O O O O O Si O O Si O O O O O O O Hf O Hf Hf O Hf Hf Hf O Hf O O O O O O O Hf Hf O Hf Hf O O O O Hf O O O Hf O O O O Hf O O O O O Hf O O O Hf Hf Hf O Hf O O O Hf Hf O O O O O O O O O O Hf Hf O O O Hf O O O O P P Y O O P O Y O O P O O O O P O O P O O O O", "tags": "11011101000011110100001111110101011001101010001011111001111110011000000121112121222212212121211121221121211211122111211112222122112212222121112211111111111111111111111111", "positions_angstrom": [[0.796, 3.157, 10.55], [2.289, 10.04, 10.309], [5.738, 10.232, 6.246], [9.606, 6.155, 15.341], [3.608, 7.108, 13.392], [4.515, 0.923, 10.559], [6.43, 6.566, 7.474], [1.393, 6.972, 12.012], [1.25, 0.537, 7.359], [0.655, 1.933, 5.239], [3.642, 8.702, 6.684], [6.142, 5.999, 8.996], [4.723, 4.359, 11.808], [5.085, 6.747, 9.942], [10.048, 1.288, 9.025], [5.232, 6.589, 15.439], [0.728, 7.141, 7.875], [2.361, 1.876, 9.258], [9.621, 7.134, 5.328], [8.644, 1.46, 8.213], [10.139, 5.967, 7.632], [3.02, 0.403, 5.566], [4.999, 6.462, 13.876], [1.803, 2.918, 11.87], [9.509, 8.276, 13.673], [5.386, 9.72, 12.359], [9.557, 7.829, 11.025], [2.137, 7.719, 13.245], [0.461, 9.756, 5.133], [9.365, 8.887, 12.202], [0.999, 1.764, 8.396], [4.433, 5.726, 10.958], [2.16, 6.698, 7.223], [0.992, 7.16, 9.462], [8.661, 3.254, 11.515], [4.944, 6.432, 6.76], [1.363, 0.512, 5.742], [7.692, 2.402, 9.217], [6.886, 1.274, 11.523], [7.773, 0.113, 7.987], [3.318, 0.607, 9.548], [8.379, 9.39, 5.817], [9.457, 4.925, 17.646], [7.14, 9.61, 6.874], [4.124, 10.233, 6.623], [3.674, 7.267, 7.395], [5.993, 3.621, 11.084], [10.28, 2.947, 6.223], [0.286, 6.798, 10.853], [10.227, 7.657, 15.009], [1.56, 10.31, 11.774], [7.319, 2.664, 10.791], [10.033, 5.391, 10.975], [0.056, 8.493, 7.28], [9.87, 8.713, 5.827], [5.365, 0.865, 11.934], [1.904, 1.334, 12.161], [2.227, 9.304, 12.864], [3.275, 3.603, 11.816], [1.289, 7.479, 14.599], [0.643, 3.673, 12.811], [9.252, 5.818, 6.276], [8.962, 2.128, 6.761], [6.196, 7.455, 13.144], [10.149, 3.877, 11.486], [9.746, 4.379, 5.632], [3.961, 7.389, 8.99], [6.796, 8.162, 7.537], [7.65, 5.815, 6.682], [4.055, 0.388, 8.117], [0.745, 3.134, 7.539], [10.421, 10.086, 11.89], [5.192, 6.7, 23.337], [8.716, 4.324, 20.728], [5.652, 0.45, 19.327], [8.567, 5.855, 19.374], [5.191, 2.816, 24.81], [7.12, 8.454, 20.802], [3.442, 4.112, 24.44], [1.496, 0.56, 19.278], [1.692, 2.817, 24.812], [6.943, 9.363, 24.438], [10.442, 0.334, 23.051], [6.942, 2.863, 22.855], [4.578, 2.641, 16.447], [5.194, 8.068, 24.808], [5.192, 0.009, 24.862], [5.205, 1.714, 21.087], [3.44, 2.862, 22.855], [5.198, 5.817, 19.426], [3.442, 9.363, 24.438], [8.746, 9.534, 21.176], [6.94, 4.112, 24.44], [10.329, 3.112, 20.78], [7.181, 9.601, 19.016], [6.992, 1.963, 19.075], [3.442, 0.335, 23.048], [7.859, 6.656, 17.078], [8.69, 6.699, 23.338], [10.445, 8.113, 22.851], [1.707, 9.317, 20.532], [8.71, 1.928, 21.272], [10.442, 9.36, 24.439], [1.754, 1.688, 21.028], [3.443, 5.585, 23.051], [2.909, 5.75, 19.494], [6.895, 4.602, 19.112], [1.691, 6.699, 23.336], [10.496, 2.207, 19.05], [4.402, 4.816, 17.693], [4.417, 7.779, 18.585], [8.692, 8.068, 24.809], [8.691, 0.009, 24.867], [7.005, 3.152, 20.668], [6.878, 7.02, 19.418], [4.979, 7.006, 21.139], [10.443, 2.86, 22.858], [8.907, 9.085, 17.819], [10.299, 8.501, 20.723], [3.574, 2.961, 20.81], [10.002, 8.643, 16.231], [5.193, 1.449, 23.337], [3.443, 8.112, 22.853], [1.692, 5.258, 24.863], [5.191, 5.259, 24.864], [5.185, 8.121, 16.698], [1.692, 1.449, 23.339], [8.693, 2.818, 24.812], [5.657, 0.301, 17.223], [9.62, 7.615, 18.988], [8.688, 5.258, 24.866], [6.94, 5.585, 23.05], [5.062, 4.282, 20.807], [6.945, 8.113, 22.852], [1.691, 8.067, 24.807], [6.944, 0.337, 23.05], [1.693, 0.008, 24.865], [3.682, 8.597, 20.436], [10.441, 4.113, 24.442], [3.6, 10.416, 19.299], [5.386, 9.573, 20.885], [8.743, 6.941, 21.227], [8.694, 1.45, 23.341], [10.44, 5.585, 23.052], [0.07, 2.512, 16.22], [10.31, 10.005, 18.925], [2.279, 3.532, 16.923], [8.639, 5.515, 16.427], [6.326, 8.556, 12.087], [8.812, 2.7, 17.484], [0.33, 5.17, 19.688], [7.731, 9.168, 12.062], [1.67, 5.532, 20.314], [3.646, 2.697, 18.802], [4.216, 0.894, 15.127], [6.546, 0.664, 14.946], [2.201, 1.852, 15.01], [6.89, 0.09, 16.276], [7.062, 9.026, 16.307], [4.686, 1.584, 13.142], [5.141, 4.96, 13.273], [1.886, 4.246, 21.184], [1.532, 2.191, 16.316], [8.234, 0.564, 16.879], [4.108, 9.23, 15.674], [3.804, 3.456, 17.431], [1.869, 1.063, 17.324], [5.942, 7.95, 10.719], [7.947, 4.288, 15.891], [1.489, 6.816, 21.175]]}, "structure_after_r2SCAN": {"cell_angstrom": [10.5, 10.5, 30.0], "elements": "O O O O O O Si O O O O O Si Si O O Si O O Si O O Si Si O O O Si O Si Si O O O O O Si O O O Si O O Si Si Si O Si Si Si Si Si O O Si Si O O O O O Si O O Si O O O O O O O Hf O Hf Hf O Hf Hf Hf O Hf O O O O O O O Hf Hf O Hf Hf O O O O Hf O O O Hf O O O O Hf O O O O O Hf O O O Hf Hf Hf O Hf O O O Hf Hf O O O O O O O O O O Hf Hf O O O Hf O O O O P P Y O O P O Y O O P O O O O P O O P O O O O", "tags": "11011101000011110100001111110101011001101010001011111001111110011000000121112121222212212121211121221121211211122111211112222122112212222121112211111111111111111111111111", "positions_angstrom": [[0.832, 3.135, 10.585], [2.266, 10.125, 10.26], [5.738, 10.232, 6.246], [9.543, 6.504, 15.197], [3.684, 7.228, 13.301], [4.483, 0.999, 10.598], [6.43, 6.566, 7.474], [1.468, 6.877, 11.981], [1.25, 0.537, 7.359], [0.655, 1.933, 5.239], [3.642, 8.702, 6.684], [6.142, 5.999, 8.996], [4.747, 4.382, 11.838], [5.087, 6.749, 9.939], [10.051, 1.289, 9.019], [5.295, 6.784, 15.372], [0.728, 7.141, 7.875], [2.386, 1.931, 9.203], [9.621, 7.134, 5.328], [8.644, 1.46, 8.213], [10.139, 5.967, 7.632], [3.02, 0.403, 5.566], [5.044, 6.562, 13.84], [1.825, 2.949, 11.935], [9.598, 8.644, 13.713], [5.403, 9.742, 12.303], [9.616, 7.82, 11.148], [2.179, 7.732, 13.16], [0.461, 9.756, 5.133], [9.396, 9.019, 12.175], [0.999, 1.764, 8.396], [4.444, 5.723, 10.95], [2.16, 6.698, 7.223], [0.968, 7.205, 9.458], [8.68, 3.262, 11.488], [4.944, 6.432, 6.76], [1.363, 0.512, 5.742], [7.707, 2.437, 9.186], [6.918, 1.26, 11.422], [7.773, 0.113, 7.987], [3.331, 0.667, 9.541], [8.379, 9.39, 5.817], [9.758, 5.657, 17.548], [7.14, 9.61, 6.874], [4.124, 10.233, 6.623], [3.674, 7.267, 7.395], [6.015, 3.64, 11.097], [10.28, 2.947, 6.223], [0.315, 6.787, 10.864], [10.341, 7.924, 14.982], [1.544, 10.382, 11.723], [7.334, 2.686, 10.768], [10.054, 5.378, 10.913], [0.056, 8.493, 7.28], [9.87, 8.713, 5.827], [5.412, 0.894, 11.929], [1.934, 1.364, 12.225], [2.16, 9.3, 12.748], [3.301, 3.62, 11.862], [1.351, 7.545, 14.525], [0.638, 3.717, 12.825], [9.252, 5.818, 6.276], [8.962, 2.128, 6.761], [6.273, 7.493, 13.068], [10.169, 3.882, 11.478], [9.746, 4.379, 5.632], [3.961, 7.389, 8.99], [6.796, 8.162, 7.537], [7.65, 5.815, 6.682], [4.055, 0.388, 8.117], [0.745, 3.134, 7.539], [10.402, 10.216, 11.73], [6.027, 7.247, 23.342], [9.619, 4.817, 20.81], [6.378, 1.078, 19.354], [9.433, 6.358, 19.507], [6.026, 3.363, 24.815], [7.912, 9.034, 20.796], [4.276, 4.659, 24.445], [2.354, 1.082, 19.282], [2.527, 3.364, 24.818], [7.778, 9.91, 24.443], [11.277, 0.88, 23.057], [7.776, 3.409, 22.861], [5.362, 3.194, 16.38], [6.029, 8.615, 24.813], [6.026, 0.555, 24.867], [5.987, 2.313, 21.091], [4.275, 3.408, 22.86], [6.095, 6.326, 19.505], [4.277, 9.909, 24.443], [9.586, 10.073, 21.159], [7.774, 4.659, 24.445], [11.136, 3.513, 20.798], [7.974, 10.243, 19.094], [7.836, 2.522, 19.1], [4.277, 0.881, 23.053], [7.606, 6.826, 16.724], [9.525, 7.245, 23.343], [11.28, 8.66, 22.857], [2.507, 9.887, 20.602], [9.529, 2.393, 21.283], [11.277, 9.907, 24.444], [2.619, 2.267, 20.983], [4.278, 6.132, 23.056], [3.825, 5.666, 19.746], [7.762, 5.145, 19.258], [2.526, 7.245, 23.341], [11.301, 2.673, 19.043], [5.316, 5.306, 17.78], [5.133, 8.11, 18.657], [9.527, 8.614, 24.814], [9.526, 0.556, 24.872], [7.832, 3.666, 20.723], [7.762, 7.58, 19.394], [5.845, 7.568, 21.161], [11.278, 3.407, 22.863], [9.633, 9.699, 17.89], [11.114, 9.037, 20.713], [4.352, 3.733, 20.82], [10.364, 8.886, 16.252], [6.028, 1.996, 23.342], [4.278, 8.658, 22.858], [2.526, 5.805, 24.868], [6.026, 5.805, 24.87], [5.894, 8.197, 16.691], [2.527, 1.995, 23.345], [9.528, 3.364, 24.818], [6.403, 0.976, 17.27], [10.33, 8.172, 18.987], [9.523, 5.805, 24.871], [7.775, 6.131, 23.055], [5.99, 4.848, 20.961], [7.78, 8.66, 22.857], [2.526, 8.614, 24.812], [7.779, 0.883, 23.055], [2.528, 0.555, 24.87], [4.482, 9.13, 20.468], [11.276, 4.659, 24.447], [4.38, 10.86, 19.258], [6.172, 10.138, 20.889], [9.613, 7.488, 21.26], [9.529, 1.997, 23.346], [11.274, 6.132, 23.057], [0.895, 3.175, 16.384], [11.189, 10.511, 18.845], [3.147, 4.086, 17.104], [8.713, 5.846, 16.368], [6.358, 8.596, 12.019], [9.513, 3.148, 17.502], [1.207, 5.734, 19.522], [7.756, 9.213, 11.965], [2.448, 5.94, 20.366], [4.697, 3.117, 18.838], [4.84, 1.25, 15.329], [7.127, 0.875, 14.927], [2.954, 2.529, 15.054], [7.521, 0.492, 16.314], [7.661, 9.45, 16.549], [4.908, 1.639, 13.2], [5.173, 5.038, 13.275], [2.425, 4.778, 21.405], [2.355, 2.827, 16.397], [8.923, 1.027, 16.783], [4.922, 9.58, 15.882], [4.714, 3.951, 17.482], [2.739, 1.616, 17.311], [5.952, 7.976, 10.663], [8.356, 4.408, 16.019], [2.451, 7.336, 21.035]]}, "notes_on_the_results": {"note": "This is one small cell. Its step scatters from cell to cell by 0.6 to 1.2 V, depending on the layer, so only the mean of many is a prediction. A state's shares are as the DFT code divides it among the atoms, and another division would give other shares. In 26 of the 114 cells in the mean, cutting 3 bonds or fewer would part the two films. The other 88 have a mean shift of −0.44 ± 0.13 V."}, "run_times": ["melt and quench of 2 cells with the learned potential PET-MAD, 64 runs (170 atoms): 2,610 to 5,539 s each on 4 vCPUs (AMD EPYC, Intel Xeon).", "r²SCAN relaxation, 128 runs (170 atoms): 126 to 662 s each on 16 vCPUs (AMD EPYC, Intel Xeon).", "HSE06 single point, 3 runs (170 atoms): 481 to 887 s each on 16 vCPUs (AMD EPYC, Intel Xeon)."]}